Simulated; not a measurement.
{"formula": "Mg2Pd", "space_group": "Fd-3m", "property": "core-level binding energy in X-ray photoemission", "of": {"line": "Pd 3d5/2"}, "method": {"name": "HSE06 without the valence electrons' spin–orbit coupling, with a core electron lifted to the Fermi level on one atom in a supercell of 24 atoms, and the valence electrons relaxed (ΔSCF)", "program": "dft", "known_error": "In our tests without moments, this calculation in HSE06 put 15 measured lines of elements past Ti too low by 0.4 to 2.8 eV, so only differences between one element's crystals should be set against measurements."}, "notes": ["The energies are the calculation's own, with no measured line to set their scale. In the supercell, the DFT code's search for a lower state of the electrons was off. Satellites, vibrations and surfaces are left out."], "values": {"binding_energy_from_the_fermi_level_eV": 334.36, "counted_from": "the Fermi level"}, "structure": {"origin_choice": 2, "cell": {"a": 12.027}, "sites": [["Mg", "16c", 0, 0, 0], ["Mg", "48f", 0.4307, 0.125, 0.125], ["Pd", "32e", 0.2164, 0.2164, 0.2164]], "relaxed_in": "r²SCAN", "starting_structure": "a calculated one from the Materials Project"}, "ground_state": {"method": "r²SCAN", "program": "dft", "energy_above_hull_meV_per_atom": 0, "magnetic_order": "none"}, "notes_on_the_results": {"notes": ["The same calculation in plain r²SCAN gives 336.65 eV. Part of that difference is the core's own, and alike in all of the element's crystals."]}, "run_times": {"this_property": ["HSE06 single point (24 atoms, 4×4×4 k-mesh): 2.2 min on 16 vCPUs (AMD EPYC).", "HSE06 ΔSCF core-level binding energy from a ground state and a spin-polarised core-hole run (24 atoms, 4×4×4 k-mesh): 9.4 min on 16 vCPUs (AMD EPYC).", "r²SCAN single point (24 atoms, 4×4×4 k-mesh): 11 s on 4 vCPUs (AMD EPYC).", "r²SCAN ΔSCF core-level binding energy from a ground state and a spin-polarised core-hole run (24 atoms, 4×4×4 k-mesh): 42 s on 16 vCPUs (AMD EPYC).", "Together these used 3.3 vCPU-hours."]}}